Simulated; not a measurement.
{"formula": "Mn5As4", "space_group": "I4/m", "property": "plasma frequency and Fermi velocity", "method": {"name": "r²SCAN", "program": "The DFT code and BoltzTraP2 26.3.1", "known_error": "In our tests on 28 metals, its plasma frequencies missed the measured ones by 13% in the median and were mostly too high, most of all in the magnets Fe and FeSn, at 1.7 and 2.6 times the measured."}, "notes": ["BoltzTraP2 interpolated the bands from 1751 irreducible k-points. The sums over the Fermi surface are at 300 K, without spin–orbit coupling. The plasma frequency is Drude's, unscreened. All electrons are taken to have one mean free path λ, which isn't calculated. Correlations that make electrons heavier are left out.", "These are the figures of the magnetic order that is given, and can change much with that order.", "The remaining notes are on the crystal's structure and ground state.", "r²SCAN can give a metal moments that are too large, or that the real one lacks, and can choose the wrong order.", "r²SCAN's large moments on Mn made several metals' volumes over 5% too large in our tests."], "values": {"plasma_frequency_eV": 2.46, "rms_fermi_velocity_1e5_m_per_s": 2.86, "resistivity_times_mean_free_path_1e-16_ohm_m2": 26.5, "lowest_plasma_frequency_eV": 1.67, "highest_plasma_frequency_eV": 3.55, "resistivity_times_mean_free_path_along_best_axis_1e-16_ohm_m2": 13.8, "resistivity_times_mean_free_path_along_worst_axis_1e-16_ohm_m2": 48.8}, "structure": {"cell": {"a": 9.442, "c": 3.625}, "sites": [["Mn", "2a", 0, 0, 0], ["Mn", "8h", 0.2979, 0.3805, 0], ["As", "8h", 0.0611, 0.2599, 0]], "relaxed_in": "r²SCAN", "starting_structure": "a calculated one from the Alexandria database"}, "ground_state": {"method": "r²SCAN", "program": "dft", "energy_above_hull_meV_per_atom": 56, "magnetic_order": "antiferromagnetic"}, "notes_on_the_results": {"notes": ["The plasma frequency is 1.67 eV in the ab plane and 3.55 along c, with a root mean square of 2.46. On their own k-mesh, these sums have 0.51 states per eV and atom at the Fermi level.", "The resistivity times λ is 48.8 × 10⁻¹⁶ Ω m² in the ab plane and 13.8 along c, with a harmonic mean of 26.5.", "The remaining notes are on the crystal's structure and ground state.", "Another structure of this formula, one from the Materials Project in space group Cmc2_1, lies 34 meV per atom below the crystal."]}, "run_times": {"this_property": ["r²SCAN single point with band energies, 13 runs (18 atoms, 288 k-points, spin-polarised): from 34 s (bands at 40 k-points) to 2.3 min (bands at 320 k-points) on 16 vCPUs, summing to 18 min.", "BoltzTraP2, band interpolation and Boltzmann transport, 5 runs (18 atoms, 14 bands): from 3 s (40 irreducible k-points) to 18 s (1,751 irreducible k-points) on 4 vCPUs (AMD EPYC), summing to 34 s.", "Together these used 4.7 vCPU-hours."]}}